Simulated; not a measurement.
{"formula": "RbScO2", "space_group": "P6_3/mmc", "property": "phonon spectrum", "method": {"name": "harmonic phonons by finite displacements in r²SCAN", "program": "The DFT code for the forces and phonopy 4.13 for the interpolation, with our own scripts for the force constants and sums", "known_error": "In our tests of r²SCAN on insulators without moments, the highest optical frequency at Γ, without any longitudinal shift, was typically 1.3% from the measured one (91 crystals) and the entropy at 298 K 1.2% (62), with nine in ten within about 6 and 4%, but one soft polar mode was 30% too low."}, "notes": ["The force constants are from frozen waves at 8 distinct wavevectors, on a superlattice that is at least 12 Å across.", "The LO–TO splitting is from Born charges and ε∞ found by perturbation theory with r²SCAN.", "The optical frequencies at Γ are without the shift of the longitudinal modes.", "The sums over the modes are given whether or not the crystal survives to each temperature, and leave out anharmonicity and thermal expansion.", "An instability between the calculated wavevectors could be missed, as could a weak one to a uniform strain.", "The Debye temperature is that of a Debye spectrum with the same mean frequency, and can lie far from the usual one, which rests on the sound waves.", "The dispersion's lines are in the reciprocal axes of the conventional cell, and run from Γ up to the wave that doubles the primitive cell. A point with * is interpolated, which is least sure for the lowest branches, and can make a real mode imaginary. At ζ = 0 the longitudinal modes have their shift for that direction.", "The remaining notes are on the crystal's structure and ground state.", "The gap in r²SCAN is typically 20 to 30% too narrow, by our tests."], "values": {"has_imaginary_modes": false, "highest_frequency_cm-1": 602, "optical_frequencies_at_gamma_cm-1": [70, 70, 72, 72, 101, 101, 155, 175, 186, 256, 256, 257, 257, 364, 364, 365, 365, 461, 526, 530, 601], "highest_longitudinal_frequency_at_gamma_cm-1": 602, "frequencies_at_zone_boundary_cm-1": {"A": [38, 38, 38, 38, 87, 87, 93, 93, 93, 93, 221, 221, 256, 256, 256, 256, 364, 364, 364, 364, 528, 528, 601, 601], "M": [94, 101, 101, 102, 160, 171, 192, 193, 214, 220, 289, 309, 327, 330, 330, 332, 349, 355, 408, 410, 453, 459, 525, 534], "L": [98, 98, 101, 101, 165, 165, 193, 193, 218, 218, 299, 299, 328, 328, 332, 332, 352, 352, 409, 409, 455, 455, 530, 530]}, "dispersion_cm-1": {"(ζ, 0, 0)": {"ζ = 0": [0, 0, 0, 70, 70, 72, 72, 101, 101, 155, 175, 186, 256, 256, 257, 364, 364, 365, 365, 461, 526, 530, 583, 601], "ζ = 1/8*": [44, 55, 75, 86, 92, 105, 117, 121, 153, 158, 172, 187, 263, 264, 356, 357, 361, 362, 362, 453, 502, 537, 558, 586], "ζ = 1/4": [80, 83, 86, 113, 123, 133, 153, 155, 194, 198, 245, 245, 280, 281, 342, 343, 357, 358, 398, 440, 456, 489, 556, 579], "ζ = 3/8*": [94, 96, 97, 102, 149, 162, 183, 183, 216, 221, 277, 288, 302, 303, 349, 352, 355, 358, 399, 416, 438, 450, 546, 556], "ζ = 1/2": [94, 101, 101, 102, 160, 171, 192, 193, 214, 220, 289, 309, 327, 330, 330, 332, 349, 355, 408, 410, 453, 459, 525, 534]}, "(ζ, ζ, 0)": {"ζ = 0": [0, 0, 0, 70, 70, 72, 72, 101, 101, 155, 175, 186, 256, 256, 257, 364, 364, 365, 365, 461, 526, 530, 583, 601], "ζ = 1/6*": [86, 93, 98, 109, 128, 141, 178, 178, 204, 205, 268, 268, 293, 295, 326, 328, 367, 368, 397, 435, 441, 476, 552, 566], "ζ = 1/4": [96, 98, 120, 123, 147, 158, 211, 213, 250, 254, 310, 312, 315, 316, 322, 326, 381, 390, 403, 406, 422, 438, 524, 528], "ζ = 1/3*": [96, 96, 140, 144, 144, 148, 210, 212, 302, 302, 306, 306, 324, 328, 348, 348, 353, 353, 420, 420, 429, 429, 504, 506], "ζ = 1/2": [94, 101, 101, 102, 160, 171, 192, 193, 214, 220, 289, 309, 327, 330, 330, 332, 349, 355, 408, 410, 453, 459, 525, 534]}, "(0, 0, ζ)": {"ζ = 0": [0, 0, 0, 70, 70, 72, 72, 101, 101, 155, 175, 241, 256, 256, 257, 257, 364, 364, 365, 365, 526, 530, 601, 602], "ζ = 1/8*": [10, 10, 22, 63, 63, 78, 78, 100, 100, 145, 184, 240, 256, 256, 257, 257, 364, 364, 365, 365, 526, 530, 601, 602], "ζ = 1/4*": [19, 19, 44, 55, 55, 84, 84, 99, 99, 127, 198, 236, 256, 256, 257, 257, 364, 364, 365, 365, 526, 529, 601, 601], "ζ = 3/8*": [29, 29, 47, 47, 66, 89, 89, 96, 96, 108, 210, 230, 256, 256, 257, 257, 364, 364, 365, 365, 527, 528, 601, 601], "ζ = 1/2": [38, 38, 38, 38, 87, 87, 93, 93, 93, 93, 221, 221, 256, 256, 256, 256, 364, 364, 364, 364, 528, 528, 601, 601]}}, "density_of_states": {"bin_width_cm-1": 40, "percent_of_modes": [0, 2, 15, 9, 7, 9, 5, 10, 12, 10, 8, 4, 2, 6, 2, 0]}, "mean_frequency_cm-1": 285, "mean_frequency_by_element_cm-1": {"Rb": 119, "Sc": 267, "O": 377}, "debye_temperature_of_the_mean_frequency_K": 547, "widest_gap_cm-1": 0, "zero_point_energy_meV_per_atom": 53.0, "vibrational_free_energy_meV_per_atom": {"50 K": 53, "100 K": 51, "200 K": 40, "298 K": 20, "600 K": -79, "1000 K": -267}, "vibrational_entropy_J_per_K_mol_atoms": {"50 K": 1.5, "100 K": 5.9, "200 K": 15.2, "298 K": 23.0, "600 K": 38.8, "1000 K": 51.1}, "isochoric_heat_capacity_J_per_K_mol_atoms": {"50 K": 3.6, "100 K": 9.5, "200 K": 17.5, "298 K": 20.9, "600 K": 23.8, "1000 K": 24.5}, "isochoric_specific_heat_at_298_K_J_per_g_K": 0.514, "mean_on_site_force_constant_N_per_m": {"Rb": 79, "Sc": 222, "O": 144}, "rms_displacement_along_one_axis_at_298_K_Å": {"Rb": 0.089, "Sc": 0.067, "O": 0.076}, "rms_displacement_along_one_axis_at_0_K_Å": {"Rb": 0.043, "Sc": 0.041, "O": 0.056}, "rms_displacement_by_axis_at_298_K_Å": {"Rb": {"c": 0.096, "perpendicular to c": 0.086}, "Sc": {"c": 0.071, "perpendicular to c": 0.066}, "O": {"c": 0.077, "perpendicular to c": 0.075}}}, "structure": {"cell": {"a": 3.249, "c": 12.786}, "sites": [["Rb", "2c", "1/3", "2/3", 0.25], ["Sc", "2a", 0, 0, 0], ["O", "4f", "1/3", "2/3", 0.584]], "relaxed_in": "r²SCAN", "starting_structure": "a measured one from the Crystallography Open Database"}, "ground_state": {"method": "r²SCAN", "program": "dft", "energy_above_hull_meV_per_atom": 0, "magnetic_order": "none"}, "notes_on_the_results": {"notes": ["The zone's boundary is listed only where a wave doubles the cell. The softest mode there has 53% of its kinetic energy on Rb, 29% on Sc and 19% on O, and moves the atoms mostly perpendicular to c.", "The spectrum has no gap wider than 6 cm⁻¹."]}, "run_times": {"this_property": ["r²SCAN single point, 20 runs: from 6 s (8 atoms, 96 k-points) to 30 s (16 atoms, 48 k-points) on 4 vCPUs (AMD EPYC), summing to 6.8 min.", "r²SCAN single point, 16 runs (32 atoms, 24 k-points): 11 to 15 s each on 16 vCPUs (AMD EPYC), summing to 3.5 min.", "r²SCAN DFPT permittivity and Born charges with their ground state (8 atoms, 98 k-points, further k-points of its own for the field's response): 9 s on 4 vCPUs (Intel Xeon 6975P-C).", "phonopy, phonon spectrum and thermal properties from given force constants (8 atoms): 2 s on 4 vCPUs (AMD EPYC).", "phonopy, phonon density of states from given force constants (8 atoms): 2 s on 4 vCPUs (AMD EPYC).", "phonopy, phonon dispersion from given force constants (8 atoms): 2 s on 4 vCPUs (AMD EPYC).", "Together these used 85 vCPU-minutes."]}}